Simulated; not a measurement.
{"formula": "Ag3ZrBr7", "space_group": "Cm", "property": "orbital make-up of the electronic states", "method": {"name": "r²SCAN+rVV10, with Löwdin's projections of the states", "program": "our DFT code", "known_error": "In our tests on 61 crystals, our DFT code and VASP agreed within 0.05 eV on a centre and 1 point on a share nine times in ten, but another choice of orbitals often changes a share by 10 to 60% of itself, and typically moves a centre by 0.1 eV, or by 0.3 for an early metal's d and 0.7 for a metal's p."}, "notes": ["Our DFT code projects the states on free atoms' orbitals, made orthogonal by Löwdin's method, and our own script averages over energy, so counts and shares are approximate.", "A shell's centre is the mean energy of the middle 80% of its filled states, over all its element's atoms, and its marks are the means around their 10% and 90% points. Its count includes its share of the bonds, so a formally empty shell has one too.", "Energies are from the valence-band top, and states are counted down to −12 eV, or −17 for Zr 4d and Br 4p. A shell may have gaps between its marks, so its centre is a mean and needn't be a level. Weight in a distant band can pull a mark far out, and the centre too.", "The shares of the highest filled and the lowest empty state are means over any states that are degenerate with them. Those within 0.3 eV can differ, since a flatter band nearby can outweigh that state.", "The rest of the states lies in shells that aren't named, such as most elements' outer s, or in no orbital, as between the atoms. Most metals' empty p shells aren't projected on, so their neighbours' counts and shares take in part of that weight.", "These states are calculated without spin–orbit coupling, which would split Br 4p.", "The remaining notes are on the crystal's structure and ground state.", "r²SCAN+rVV10 puts Cu's and Ag's filled d levels too high, so such a compound's gap is typically 1 to 2 eV too narrow, and can close."], "caution": "The crystal's structure or ground state is in some doubt; see the notes after the results.", "structure": {"cell": {"a": 14.615, "b": 7.615, "c": 7.422, "beta": 128.4}, "sites": [["Ag", "2a", 0, 0, 0], ["Ag", "4b", 0.2579, 0.1964, 0.9727], ["Zr", "2a", 0.6359, 0, 0.2765], ["Br", "2a", 0.0717, 0, 0.7545], ["Br", "2a", 0.749, 0, 0.7507], ["Br", "2a", 0.5304, 0, 0.8517], ["Br", "4b", 0.2771, 0.2479, 0.3745], ["Br", "4b", 0.4923, 0.239, 1.2508]], "relaxed_in": "r²SCAN+rVV10", "starting_structure": "a calculated one from the Alexandria database"}, "values": {"filled_shells": {"Ag 4d": {"electrons_per_atom": 9.9, "centre_eV": -2.38, "lower_mark_eV": -3.7, "upper_mark_eV": -1.0}, "Zr 4d": {"electrons_per_atom": 2.5, "centre_eV": null, "lower_mark_eV": null, "upper_mark_eV": -1.5}, "Br 4p": {"electrons_per_atom": 5.4, "centre_eV": -2.49, "lower_mark_eV": -4.1, "upper_mark_eV": -0.8}}, "shares_within_0.3_eV_of_the_valence_band_top_percent": {"Br 4p": 60, "Ag 4d": 37, "Zr 4d": 1, "the rest": 2}, "shares_within_0.3_eV_of_the_conduction_band_bottom_percent": {"Zr 4d": 73, "Br 4p": 15, "Ag 4d": 1, "the rest": 11}, "shares_of_the_highest_filled_state_percent": {"Br 4p": 65, "Ag 4d": 34, "the rest": 1}, "shares_of_the_lowest_empty_state_percent": {"Zr 4d": 70, "Br 4p": 11, "Ag 4d": 1, "the rest": 18}}, "ground_state": {"method": "r²SCAN+rVV10", "program": "our DFT code", "energy_above_hull_meV_per_atom": 49, "magnetic_order": "none"}, "notes_on_the_results": {"notes": ["Part of Zr 4d lies far down, among the s bands, which pull its lower mark down to −10.3 eV, and can pull its centre too, which comes out at −3.39 eV, so neither is given as a value.", "The remaining notes are on the crystal's structure and ground state.", "The crystal's relaxation moved far from the starting structure."]}, "run_times": {"this_property": ["Our DFT code, r²SCAN+rVV10 single point with density of states (11 atoms, 4×4×4 k-mesh, 9×9×9 k-mesh for the density of states): 2.0 min on 16 vCPUs (Intel Xeon)."]}}